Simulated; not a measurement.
{"formula": "RbK2TcO4", "space_group": "I-42m", "property": "band gap", "method": {"name": "HSE06, without phonons or spin–orbit coupling, but for the values that name the coupling", "program": "dft", "known_error": "In our tests on 25 oxides of early transition metals to which it gave 2 to 4 eV, HSE06 missed the measured gap, mostly an edge of absorption, by 0.4 eV on average, and was usually too wide."}, "notes": ["Coordinates of k are in the reciprocal axes of the conventional cell."], "values": {"band_gap_eV": 2.08, "gap_type": "indirect", "valence_top_at": "Γ", "conduction_bottom_at": "zone-boundary point k = (0, 0, 1)", "least_direct_gap_eV": 2.42, "least_direct_gap_at": "Γ", "band_gap_with_spin_orbit_eV": 2.08}, "structure": {"cell": {"a": 6.339, "c": 7.641}, "sites": [["Rb", "2a", 0, 0, 0], ["K", "4d", 0, 0.5, 0.25], ["Tc", "2b", 0, 0, 0.5], ["O", "8i", 0.1903, 0.1903, 0.4208]], "relaxed_in": "r²SCAN", "starting_structure": "a calculated one from the Alexandria database"}, "ground_state": {"method": "r²SCAN", "program": "dft", "energy_above_hull_meV_per_atom": 10, "band_gap_eV": 0.93, "magnetic_order": "none"}, "notes_on_the_results": {"notes": ["Spin–orbit coupling doesn't change the gap in r²SCAN on this structure, and so is taken not to change HSE06's."]}, "run_times": {"this_property": ["HSE06 single point with band energies (8 atoms, 5×5×5 k-mesh, bands at 6 k-points): 23 s on 16 vCPUs (Intel Xeon).", "r²SCAN+SOC single point with band energies (8 atoms, 5×5×5 k-mesh, with a search for the band edges over many further k-points): 14 s on 16 vCPUs (Intel Xeon).", "Together these used 9.9 vCPU-minutes.", "Of these, the runs added for a study of the band edges with spin–orbit coupling (methods run: r²SCAN+SOC) used 3.7 vCPU-minutes.", "A calculation may also rest on runs that weren't added for it."]}}